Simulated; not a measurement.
{"formula": "C4H8GeO8", "space_group": "P2_1/c", "property": "relaxed structure and formation energy", "method": {"name": "r²SCAN+rVV10", "program": "dft", "known_error": "On molecular and organic crystals with hydrogen in our tests, none with a Hubbard U, it put 14 formation energies 0.1 eV per atom below their measured enthalpies, and made volumes 5% too small, on average. Its competing phases and elements may have used any of our builds. Put on one zero, their energies agreed within 0.13 meV per atom in nine of ten, but about one magnetic run in fifty ended in another state."}, "notes": ["The hull is built from a list of measured and predicted phases of these elements, in the same method. Most of those were relaxed by a learned potential and then loosely by DFT, which in a few left the potential's cell as it was.", "The formation energy leaves out zero-point energy, which matters with so much hydrogen.", "The cohesive energy is relative to free atoms, and not to free molecules.", "An organic compound can lie far above the hull and still keep, since its bonds change only over high barriers.", "The groups are judged by their atoms' distances, and leave out bonds to metals.", "A label such as H1 counts that element's sites, in the structure's order.", "Our list of phases has no other structure of this formula, so none was compared.", "In a crystal of molecules, the gap in r²SCAN+rVV10 was typically 35 to 45% narrower than by G₀W₀ in our tests."], "structure": {"cell": {"a": 4.813, "b": 5.848, "c": 13.164, "beta": 104.38}, "sites": [["Ge", "2a", 0, 0, 0], ["H", "4e", 0.1205, 0.1959, 0.3764], ["H", "4e", 0.4013, 0.142, 0.2549], ["H", "4e", 0.397, 0.1231, 0.9099], ["H", "4e", 0.4691, 0.7163, 0.8423], ["C", "4e", 0.0879, 0.1704, 0.643], ["C", "4e", 0.3527, 0.1817, 0.1715], ["O", "4e", 0.0654, -0.0026, 0.6937], ["O", "4e", 0.1083, 0.7344, 0.939], ["O", "4e", 0.2271, 0.1925, 0.9303], ["O", "4e", 0.3167, 0.5214, 0.6113]], "relaxed_in": "r²SCAN+rVV10", "before_relaxation": {"source": "a measured one from the Crystallography Open Database", "space_group": "P2_1/c", "cell": {"a": 4.862, "b": 5.952, "c": 13.821, "beta": 104.57}, "sites": [["Ge", "2a", 0, 0, 0], ["H", "4e", 0.163, 0.211, 0.37], ["H", "4e", 0.369, 0.125, 0.238], ["H", "4e", 0.417, 0.138, 0.906], ["H", "4e", 0.477, 0.738, 0.836], ["C", "4e", 0.0898, 0.173, 0.6348], ["C", "4e", 0.3454, 0.174, 0.1654], ["O", "4e", 0.0696, 0.0055, 0.6823], ["O", "4e", 0.0996, 0.7356, 0.9446], ["O", "4e", 0.211, 0.1761, 0.9239], ["O", "4e", 0.3184, 0.5164, 0.6022]]}}, "values": {"formation_energy_eV_per_atom": -0.965, "energy_above_hull_meV_per_atom": 114, "cohesive_energy_eV_per_atom": 4.6, "band_gap_eV": 5.54, "gap_is_direct": false, "least_direct_gap_eV": 5.56, "density_g_per_cm3": 2.38, "volume_Å3_per_atom": 8.55, "magnetic_order": "none", "covalent_groups_of_non_metals_per_formula_unit": {"H2O": 2, "C2H2O3": 2}, "dimensions_of_bonding": 0, "is_polar": false, "nearest_neighbours_Å": {"H–O": 1.01, "H–C": 1.09, "C–O": 1.23, "Ge–O": 1.84}, "neighbours": {"Ge": "6 O (2 at 1.84, 2 at 1.88 and 2 at 1.95 Å) [GeO₆ octahedron]", "H1 and H3": "1 O at 1.01 Å, facing 1 O at 1.59 Å (O–H···O 171 to 174°)", "H2 and H4": "1 C at 1.09 to 1.10 Å", "C1": "2 O at 1.23 and 1.30 Å (123° apart) and 1 C at 1.51 Å", "C2": "2 H at 1.09 and 1.10 Å (108° apart), 1 O at 1.41 Å and 1 C at 1.51 Å (O–C–C 111°)", "O1": "1 C at 1.23 Å", "O2 and O4": "1 C at 1.30 to 1.41 Å and 1 Ge at 1.84 to 1.88 Å (C–O–Ge 111 to 112°)", "O3": "2 H at 1.01 Å (112° apart) and 1 Ge at 1.95 Å"}, "lowest_mixture_of_other_formulas": [{"formula": "H2O", "space_group": "R-3", "share_of_atoms": 0.571, "formation_energy_eV_per_atom": -1.067, "structure_is_from": "the Materials Project"}, {"formula": "CO2", "space_group": "Pa-3", "share_of_atoms": 0.143, "formation_energy_eV_per_atom": -1.384, "structure_is_from": "the Materials Project"}, {"formula": "GeO2", "space_group": "P4_2/mnm", "share_of_atoms": 0.143, "formation_energy_eV_per_atom": -1.903, "structure_is_from": "the Materials Project"}, {"formula": "C", "share_of_atoms": 0.143}], "energy_above_that_mixture_meV_per_atom": 114}, "measured": ["Measured at an unlisted temperature: a = 4.862 Å, b = 5.952 Å, c = 13.821 Å and β = 104.57° (Chiang et al., Acta Crystallographica C, 1993; COD 2001945). The relaxed volume is 7.3% smaller. In the measured cell, the relaxed fractional coordinates put every atom but H within 0.18 Å of its measured place, and every H within 0.27 Å. A measured place of H is often rough, above all where it was found with X-rays, which hardly see H and put it too near the atom that it is bonded to.", "Measured: volume 9.22 Å³/atom (diffraction)."], "notes_on_the_results": {"notes": ["DFT reaches this structure both by itself and after a learned potential has taken the relaxation's first steps. No distortion of lower symmetry was looked for, except any that an order of spins or orbitals brings, so the crystal may be unstable against one.", "Its volume ends 7% smaller than in the measured structure from which it began. The calculation leaves out thermal and zero-point expansion.", "The strongest bonds, judged by their lengths, form separate GeH₈C₄O₈ groups, and the shortest contact between those is H–O at 1.59 Å. Between atoms other than H it is O–O at 2.59 Å.", "The formation energy is relative to diamond Ge, H₂ molecules, graphite and O₂ molecules.", "The relaxed crystal is itself among the listed phases, and the Materials Project or the COD lists a sample in its space group.", "No moments survive from a start with parallel spins.", "The band gap is indirect, from a point near k = (0, 0.38, 0) to Γ. The least direct gap lies at a point near k = (0.08, 0.03, 0.25). Here k is in the reciprocal axes of the conventional cell."]}, "run_times": {"relaxation_and_ground_state": ["The learned potential PET-MAD, first guess at the structure, which DFT may not use (42 atoms): 27 s on 4 vCPUs (AMD EPYC).", "r²SCAN+rVV10 single point, 2 runs (42 atoms, 24 k-points, spin-polarised): 5 to 6 s each on 16 vCPUs (AMD EPYC).", "r²SCAN+rVV10 relaxation, 4 runs (42 atoms): from 7 s (112 k-points, 2 steps) to 19 s (16 k-points, 8 steps) on 16 vCPUs, summing to 55 s.", "r²SCAN+rVV10 single point with band energies, 2 runs (42 atoms, 30 k-points): 9 s (bands at 82 k-points) and 18 s (bands at 43 k-points) on 16 vCPUs.", "Together these used 27 vCPU-minutes."]}}